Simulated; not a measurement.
{"formula": "Sr3UO6", "space_group": "P2_1/c", "property": "band gap", "method": {"name": "HSE06, without phonons or spin–orbit coupling, but for the values that name the coupling", "program": "dft", "known_error": "In our three tests on gaps that end in an empty f level, HSE06 without spin–orbit coupling lay 0 to 1.1 eV above the measured optical gap."}, "notes": ["The change that spin–orbit coupling makes to the gap is from HSE06 made self-consistent with it.", "Coordinates of k are in the reciprocal axes of the conventional cell.", "The remaining notes are on the crystal's structure and ground state.", "A real form can lie above another if it is made at high pressure or temperature. DFT can also misrank two forms, as r²SCAN puts rutile above anatase, and hcp Co above bcc."], "caution": "The crystal's structure or ground state is in some doubt; see the notes after the results.", "structure": {"cell": {"a": 6.007, "b": 6.24, "c": 10.473, "beta": 124.58}, "sites": [["Sr", "2a", 0, 0, 0], ["Sr", "4e", 0.2284, 0.0508, 0.7437], ["U", "2d", 0.5, 0, 0.5], ["O", "4e", 0.1675, 0.1767, 0.4491], ["O", "4e", 0.2499, 0.7265, 0.4239], ["O", "4e", 0.3935, 0.0613, 0.275]], "relaxed_in": "r²SCAN", "starting_structure": "a calculated one from the Materials Project"}, "values": {"band_gap_eV": 4.13, "gap_type": "indirect", "valence_top_at": "Γ", "conduction_bottom_at": "zone-boundary point k = (0.5, 0, 0)", "least_direct_gap_eV": 4.17, "least_direct_gap_at": "Γ", "band_gap_with_spin_orbit_eV": 3.81, "least_direct_gap_with_spin_orbit_eV": 3.85}, "ground_state": {"method": "r²SCAN", "program": "dft", "energy_above_hull_meV_per_atom": 6, "band_gap_eV": 2.47, "band_gap_with_spin_orbit_eV": 2.17, "magnetic_order": "none"}, "notes_on_the_results": {"notes": ["The remaining notes are on the crystal's structure and ground state.", "The crystal's relaxation began in space group P2_1 with 20 atoms in the primitive cell, and ended within 0.03 Å of the higher symmetry of space group P2_1/c.", "The crystal lies 6 meV per atom above another structure of this formula, one built by analogy with a form of Ca₃UO₆, in space group R-3."]}, "run_times": {"this_property": ["HSE06 single point with band energies, 2 runs (20 atoms): 44 s (12 k-points, bands at 1 k-point) and 2.9 min (36 k-points, bands at 6 k-points) on 16 vCPUs (AMD EPYC).", "HSE06+SOC single point with band energies (20 atoms, 12 k-points, bands at 1 k-point): 6.8 min on 16 vCPUs (AMD EPYC).", "Together these used 2.8 vCPU-hours."]}}